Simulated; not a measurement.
{"formula": "Sc2MgNb", "space_group": "Cmmm", "property": "relaxed structure and formation energy", "method": {"name": "r²SCAN", "program": "dft", "known_error": "On alloys and other crystals with few anions or none in our tests, it missed measured formation enthalpies by 0.05 eV per atom and volumes by 1.5% on average. Its competing phases and elements may have used any of our builds. Put on one zero, their energies agreed within 0.13 meV per atom in nine of ten, but about one magnetic run in fifty ended in another state."}, "notes": ["The hull is built from a list of measured and predicted phases of these elements, in the same method. Most of those were relaxed by a learned potential and then loosely by DFT, which in a few left the potential's cell as it was.", "In our tests the cohesive energies of 22 transition metals missed by 0.4 eV per atom on average, and a compound carries its elements' errors in proportion.", "The states at the Fermi level are averaged over about 0.1 eV.", "Our list of phases has no other structure of this formula, so none was compared."], "values": {"formation_energy_eV_per_atom": 0.054, "energy_above_hull_meV_per_atom": 75, "cohesive_energy_eV_per_atom": 4.0, "band_gap_eV": 0.0, "states_at_fermi_level_per_eV_per_atom": 0.98, "unenhanced_sommerfeld_coefficient_mJ_per_K2_per_mol_of_atoms": 2.3, "density_g_per_cm3": 3.92, "volume_Å3_per_atom": 21.95, "magnetic_order": "none", "dimensions_of_bonding": 3, "is_polar": false, "nearest_neighbours_Å": {"Sc–Nb": 2.98, "Mg–Mg": 3.03}, "neighbours": {"Sc": "4 Nb (2 at 2.98 and 2 at 3.19 Å), 4 Sc at 3.03 Å and 4 Mg (2 at 3.28 and 2 at 3.47 Å)", "Mg": "4 Mg at 3.03 Å and 8 Sc (4 at 3.28 and 4 at 3.47 Å)", "Nb": "8 Sc (4 at 2.98 and 4 at 3.19 Å) and 4 Nb at 3.03 Å [cuboctahedron]"}, "lowest_mixture_of_other_formulas": [{"formula": "Sc4Mg3", "space_group": "I4/mmm", "share_of_atoms": 0.583, "formation_energy_eV_per_atom": -0.036, "structure_is_from": "Alexandria"}, {"formula": "Nb", "share_of_atoms": 0.25}, {"formula": "Sc", "share_of_atoms": 0.167}], "energy_above_that_mixture_meV_per_atom": 75}, "structure": {"cell": {"a": 3.97, "b": 4.577, "c": 9.665}, "sites": [["Sc", "4k", 0, 0, 0.2703], ["Mg", "2b", 0.5, 0, 0], ["Nb", "2c", 0.5, 0, 0.5]], "relaxed_in": "r²SCAN", "before_relaxation": {"source": "a calculated one from the Alexandria database", "space_group": "Cmmm", "cell": {"a": 4.013, "b": 4.584, "c": 9.551}, "sites": [["Sc", "4k", 0, 0, 0.2703], ["Mg", "2b", 0.5, 0, 0], ["Nb", "2c", 0.5, 0, 0.5]]}}, "notes_on_the_results": {"notes": ["DFT reaches this structure both by itself and after a learned potential has taken the relaxation's first steps. No distortion of lower symmetry was looked for, except any that an order of spins or orbitals brings, so the crystal may be unstable against one.", "The formation energy is relative to hcp Sc (ferromagnetic in r²SCAN, unlike the real metal; the moments lower that metal by about 40 meV per Sc atom), hcp Mg and bcc Nb.", "No lower state came from starting with parallel or opposed spins."]}, "run_times": {"relaxation_and_ground_state": ["The learned potential PET-MAD, first guess at the structure, which DFT may not use (4 atoms): 10 s on 4 vCPUs (AMD EPYC).", "r²SCAN single point, 15 runs: from 7 s (4 atoms, 384 k-points, light settings) to 25 s (8 atoms, 192 k-points, spin-polarised, light settings) on 4 vCPUs (AMD EPYC), summing to 3.6 min.", "r²SCAN single point (8 atoms, 192 k-points, spin-polarised, light settings): 10 s on 16 vCPUs (AMD EPYC).", "r²SCAN relaxation, 3 runs (4 atoms): from 12 s (432 k-points, spin-polarised, 8 steps) to 20 s (2,420 k-points, 7 steps) on 16 vCPUs (AMD EPYC), summing to 46 s.", "r²SCAN relaxation, 3 runs (4 atoms): from 8 s (432 k-points, 2 steps) to 17 s (216 k-points, spin-polarised, 4 steps) on 4 vCPUs (AMD EPYC), summing to 42 s.", "r²SCAN single point with band energies (4 atoms, 484 k-points, bands at 399 k-points): 14 s on 4 vCPUs (AMD EPYC).", "Together these used 34 vCPU-minutes."]}}